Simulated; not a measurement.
{"formula": "TaON", "space_group": "C2/m", "property": "point defect", "of": {"defect": "interstitial H"}, "method": {"name": "DD-RSH-CAM supercell at one k-point, with the atoms held where r²SCAN left them after a search in PBEsol, and corrected for its size", "program": "VASP 6.6.1, with our DFT code for the band gap and the permittivities, and pydefect 0.10.1 for the correction", "known_error": "Hydrogen's levels were 0.13 eV from measured ones on average in eight semiconductors, though in wide gaps it came out deep where a shallow state is also seen."}, "notes": ["Charges from +1 to −1 were calculated, in a supercell of 72 atoms whose images lie 9.7 Å apart. There, at one mean-value k-point, away from Γ, VASP relaxed 13 defect structures with PBEsol, and then, with r²SCAN, the best at each charge that the defect held. A relaxation stops, often at its first step in the second functional, once it is predicted to gain under 4 meV more in the first or 8 meV in the second, and that gain is counted. One that runs out of steps may have up to 50 meV left. The size correction (after Kumagai and Oba) uses a static permittivity of 31 to 41 by axis.", "VASP then ran DD-RSH-CAM on three of the defect's structures and on the perfect cell, with the atoms held. Those are the states that were stable in r²SCAN or might become so, and the hybrid hasn't tested any other charge. The valence-band top is the perfect cell's highest level, moved by r²SCAN's step from its k-point to the true top, and the gap of 3.9 eV is DD-RSH-CAM's by our DFT code. These values leave out spin–orbit coupling, which hardly changes the ground state's gap. DD-RSH-CAM's share of exact exchange falls from 100% at short range to 15% at long range, which is the inverse of the crystal's electronic permittivity, and is half way between at 0.4 Å. Where a band edge is made of d levels whose shell isn't full, DD-RSH-CAM's gap can be far too wide: by 1 to 3 eV in the monoxides from MnO to NiO (Liu et al., 2020, J. Phys.: Condens. Matter 32, 015502). In our tests it is 0.7 eV too wide in TiO₂, whose shell is empty, and in LiCoO₂, whose cobalt has no moment, it is 6.5 eV where HSE06 gives 4.2.", "Only its likeliest places were calculated, so a lower one may have been missed. Only the nearest neighbours are listed, so longer bonds may be left out.", "The remaining notes are on the crystal's structure and ground state.", "A real form can lie above another if it is made at high pressure or temperature. DFT can also misrank two forms, as r²SCAN puts rutile above anatase, and hcp Co above bcc.", "The gap in r²SCAN is typically 20 to 30% too narrow, by our tests."], "values": {"host_band_gap_eV": 3.86, "stable_charges": [1, -1], "transition_levels": [{"charges": "+1/-1", "above_valence_band_eV": 3.55, "below_conduction_band_eV": 0.32}]}, "structure": {"cell": {"a": 13.063, "b": 3.857, "c": 6.722, "beta": 107.68}, "sites": [["Ta", "4i", 0.1023, 0, 0.2078], ["Ta", "4i", 0.1885, 0, 0.8049], ["O", "4i", 0.1403, 0, 0.5065], ["O", "4i", 0.3649, 0, 0.7892], ["N", "4i", 0.0543, 0, 0.863], ["N", "4i", 0.2586, 0, 0.1476]], "relaxed_in": "r²SCAN", "starting_structure": "a measured one from the Crystallography Open Database"}, "ground_state": {"method": "r²SCAN", "program": "our DFT code", "energy_above_hull_meV_per_atom": 42, "magnetic_order": "none"}, "notes_on_the_results": {"notes": ["As the Fermi level rises through the gap, the defect's charge goes from +1 to −1. (+1/−1) lies 3.55 eV above the valence-band top and 0.32 eV below the conduction-band bottom. It takes more than one electron at once (negative U), and there the charge 0 lies 0.30 eV higher by a hydrogen-like estimate.", "Counting from the valence-band top, the study from r²SCAN's energies, in HSE06's gap of 3.4 eV, has (+1/−1) at 3.05 eV. That puts (+1/−1) 0.33 eV below HSE06's conduction-band bottom.", "At a charge of +1, it has 1 O at 0.99 Å. At a charge of −1, it has 1 Ta at 1.79 Å.", "The remaining notes are on the crystal's structure and ground state.", "The crystal lies 42 meV per atom above another structure of this formula, a measured one (COD 1525454) in space group P2_1/c."]}, "run_times": {"this_property": ["Our DFT code, r²SCAN DFPT permittivity and Born charges with their ground state (12 atoms, 96 k-points, further k-points of its own for the field's response): 14 s on 16 vCPUs (AMD EPYC).", "Our DFT code, RPA@r²SCAN dielectric matrix at one q-point with its ground state (12 atoms, 4 k-points, 673 empty bands, 150 eV screening cutoff): 12 s on 16 vCPUs (AMD EPYC).", "Our DFT code, DD-RSH-CAM single point (12 atoms, 72 k-points): 47 s on 16 vCPUs (AMD EPYC).", "Our DFT code, DD-RSH-CAM's screened stand-in single point with band energies (12 atoms, 72 k-points, bands at 7 k-points): 1.8 min on 16 vCPUs (AMD EPYC).", "Our DFT code, r²SCAN single point (12 atoms, 72 k-points): 8 s on 4 vCPUs (AMD EPYC).", "Our DFT code, HSE06 single point with band energies (12 atoms, 72 k-points, bands at 7 k-points): 78 s on 16 vCPUs (AMD EPYC).", "Our DFT code, r²SCAN single point with band energies (12 atoms, 135 k-points, bands at 4 k-points): 10 s on 4 vCPUs (AMD EPYC).", "Our DFT code, r²SCAN DFPT Γ-point phonons, permittivity and Born charges with their ground state (12 atoms, 96 k-points, further k-points of its own for the field's response): 35 s on 16 vCPUs (AMD EPYC).", "pydefect, finite-size charge corrections, 15 runs: 3 to 4 s each on 4 vCPUs (AMD EPYC), summing to 49 s.", "Its runs, timed or not, include those on the perfect crystal, and the semilocal search for the defect's structures."]}}